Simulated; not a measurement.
{"title": "SiHCl₃(g) → SiHCl₂* + Cl*, at whichever two nearby dimer atoms give the lowest path (bare Si and bare Si) on Si(001)-2×1", "sort": "dissociative adsorption", "process": "epitaxy on Si from the vapour, or its doping, pretreatment or contamination", "equation": "SiHCl₃(g) → SiHCl₂* + Cl*", "surface": "Si(001)-2×1: rows of dimers, eight to a cell. It is clean. The site is whichever two nearby dimer atoms give the lowest path (Si and Si), which are bare. In the equation, * marks a group on the surface.", "molecules": ["trichlorosilane"], "series": [{"series": "dissociative adsorption, as the reaction changes (crystal: Si; face: (001)-2×1; cover of the other sites: none; at whichever two nearby dimer atoms give the lowest path (bare Si and bare Si))", "what_changes": "the reaction", "here": "SiHCl₃(g) → SiHCl₂* + Cl*"}, {"series": "dissociative adsorption, as the crystal changes (reaction: SiHCl₃(g) → SiHCl₂* + Cl*; face: (001)-2×1; cover of the other sites: none; site: whichever two nearby dimer atoms give the lowest path)", "what_changes": "the crystal", "here": "Si, at whichever two nearby dimer atoms give the lowest path (bare Si and bare Si)"}, {"series": "dissociative adsorption, as the face changes (reaction: SiHCl₃(g) → SiHCl₂* + Cl*; crystal: Si; cover of the other sites: none; at whichever two nearby dimer atoms give the lowest path (bare Si and bare Si))", "what_changes": "the face", "here": "(001)-2×1"}, {"series": "dissociative adsorption, as the strain changes (reaction: SiHCl₃(g) → SiHCl₂* + Cl*; crystal: Si; face: (001)-2×1; cover of the other sites: none; at whichever two nearby dimer atoms give the lowest path (bare Si and bare Si))", "what_changes": "the strain", "here": "none"}, {"series": "dissociative adsorption, as the top layers change (reaction: SiHCl₃(g) → SiHCl₂* + Cl*; crystal: Si; face: (001)-2×1; cover of the other sites: none; site: whichever two nearby dimer atoms give the lowest path)", "what_changes": "the top layers", "here": "the crystal's own, at whichever two nearby dimer atoms give the lowest path (bare Si and bare Si)"}], "method": {"slab": "The slab has 7 atomic layers, and was built at the bulk's r²SCAN+rVV10 lattice constants. Its lowest two layers are held, as is the underside's ending of H. The top's reconstruction and cover were chosen, and weren't tested against others. For this record DFT relaxed all but the 64 held atoms of the slab's 144 (Si₁₁₂H₃₂), in a periodic cell of 15.37 by 15.37 Å at 90° (2.36 nm²) that is 27.5 Å high.", "dft": "Plane-wave PAW DFT in our DFT code, with a cutoff of 510 eV (around which the plane waves fade out), the single k-point (0.25, 0.25), Gaussian smearing of 0.02 eV and a dipole correction. Each gas is one molecule in a box, at the same cutoff. Structures were converged on r²SCAN+rVV10's own forces, to 0.03 eV/Å unless a doubt says otherwise, by our optimiser, in which a learned potential only chooses the next point. Each energy is then a single point with a search for lower electronic states, magnetic ones included. The values in HSE06-D3(BJ), rev-vdW-DF2 and RPBE are such single points on r²SCAN+rVV10's structures, and not those methods' own minima or saddles. RPBE has no dispersion term, so can put a state that dispersion binds, as it does a large adsorbed molecule, far too high.", "search": "Paths were searched with the potential PET-MAD (PET-MAD-S 1.6, learned from r²SCAN without spin), with D3(BJ) added. From 10 choices of reacting atoms it relaxed 112 poses with the bonds half made, tried to climb from 22 of them to saddles, and drove the bonds from 10 other starts, and found 7 paths, repeats included. The choices were of these sorts: the two halves go to the two atoms of one dimer; the two halves go to neighbouring atoms of two dimers in one row; the two halves go to facing atoms of two dimer rows; the two halves go to opposite ends of two neighbouring dimers. 4 of the lowest paths were then tried in DFT. The record gives one that runs downhill from the gas if there is one, and otherwise the lowest, preferring those without side reactions. Each saddle has a negative curvature in DFT, and was followed down on both sides. A lower path, or another reaction altogether, may exist. Any barrier between the gas and the path's start wasn't searched for in DFT.", "zero_point_terms": "They are harmonic, from the vibrations of 11 atoms at and around the reacting bonds, with all the others held. Each is for r²SCAN+rVV10's own states, and needn't suit a method whose value is between others.", "warnings": "The optimiser's points go through the program's interface for dynamics, which can warn of a trajectory's energy whenever the search jumps to an unrelated structure. A real change of electronic state at a given structure shows against its single point, and is then listed as a doubt."}, "known_errors": ["This sort of step missed our check against measurements. Against 3 measured activation energies of hydrides' and HCl's sticking on Si(001) and Ge(001), with zero-point terms added and the lowest of our mechanisms for each, r²SCAN+rVV10 was off by 0.33 eV on average (98% of their mean size), and too low in each. On the same structures the error was 0.26 eV (77%) in HSE06-D3(BJ), 0.21 eV (62%) in rev-vdW-DF2, 0.19 eV (57%) in RPBE. An apparent activation energy of sticking is only a rough measure of the saddle's energy from the gas.", "In 94 random steps of this kind, a second search with two to four times the tries found a path more than 0.1 eV lower, or one with no barrier, in 6, where barriers averaged 1.0 eV. Six slower ones hadn't ended, and neither search can find a mechanism that wasn't among its routes.", "On our structures, mostly of non-metals, VASP's single points repeated 133 of r²SCAN+rVV10's barriers to 0.008 eV on average (1% of their mean size), and 159 reaction energies to 0.012 eV (1%). A finer k-mesh moved such values by under 0.01 eV on average (under 1%), and by 0.17 eV at most.", "Energies are electronic ones, extrapolated to no smearing, with no zero-point, thermal or entropy terms and no spin–orbit coupling. They hold for this slab and coverage, and the slab's size wasn't varied for this case."], "doubts": ["Some of these results are doubtful; see the notes after them."], "reacting_bonds": {"site_and_mechanism": "the two halves go to the two atoms of one dimer", "bonds_to_form": ["Si145–Si11", "Cl146–Si12"], "bonds_to_break": ["Si145–Cl146"]}, "outcome": "One saddle was found on the path.", "values": [{"quantity": "barrier", "definition": "The energy of the saddle less that of the path's start.", "eV": {"r²SCAN+rVV10": 0.14, "HSE06-D3(BJ)": 0.1, "rev-vdW-DF2": 0.16, "RPBE": 0.24}, "agreement": "The slab's 3 methods with dispersion span 0.06 eV, or 43% of r²SCAN+rVV10's value.", "zero_point_term_to_add_eV": {"r²SCAN+rVV10": -0.01}}, {"quantity": "saddle's energy from the gas", "definition": "The energy of the saddle less that of the reactants apart. It's negative where the saddle lies below the gas's level.", "eV": {"r²SCAN+rVV10": -0.26, "HSE06-D3(BJ)": -0.44, "rev-vdW-DF2": -0.23, "RPBE": 0.4}, "agreement": "The slab's 3 methods with dispersion agree on the sign, and span 0.21 eV, or 81% of r²SCAN+rVV10's value. RPBE, without dispersion, has the opposite sign to r²SCAN+rVV10.", "zero_point_term_to_add_eV": {"r²SCAN+rVV10": 0.0}}, {"quantity": "reverse barrier", "definition": "The energy of the saddle less that of the path's end.", "eV": {"r²SCAN+rVV10": 2.18, "HSE06-D3(BJ)": 2.21, "rev-vdW-DF2": 2.06, "RPBE": 1.92}, "agreement": "The slab's 3 methods with dispersion span 0.15 eV, or 7% of r²SCAN+rVV10's value.", "zero_point_term_to_add_eV": {"r²SCAN+rVV10": -0.03}}, {"quantity": "largest rise", "definition": "Each method's own largest rise from one state to a later one, between the reactants and the products, among the states that it calculated. In r²SCAN+rVV10 it's from the path's start to the saddle.", "eV": {"r²SCAN+rVV10": 0.14, "HSE06-D3(BJ)": 0.1, "rev-vdW-DF2": 0.16, "RPBE": 0.4}, "agreement": "The slab's 3 methods with dispersion span 0.06 eV, or 43% of r²SCAN+rVV10's value.", "zero_point_term_to_add_eV": {"r²SCAN+rVV10": -0.01}}, {"quantity": "adsorption energy", "definition": "The energy of the path's start less that of the reactants apart. It's negative where the gas binds, before it reacts. Only places near the reacting sites were searched.", "eV": {"r²SCAN+rVV10": -0.4, "HSE06-D3(BJ)": -0.54, "rev-vdW-DF2": -0.39, "RPBE": 0.16}, "agreement": "The slab's 3 methods with dispersion agree on the sign, and span 0.15 eV, or 38% of r²SCAN+rVV10's value. RPBE, without dispersion, has the opposite sign to r²SCAN+rVV10.", "zero_point_term_to_add_eV": {"r²SCAN+rVV10": 0.01}}, {"quantity": "reaction energy", "definition": "The energy of the path's end less that of the reactants apart. It's negative where the step releases energy. The product is the minimum in which this path ends, and may not be the lowest.", "eV": {"r²SCAN+rVV10": -2.44, "HSE06-D3(BJ)": -2.65, "rev-vdW-DF2": -2.29, "RPBE": -1.52}, "agreement": "The slab's 3 methods with dispersion agree on the sign, and span 0.36 eV, or 15% of r²SCAN+rVV10's value. RPBE, without dispersion, has the same sign as r²SCAN+rVV10.", "zero_point_term_to_add_eV": {"r²SCAN+rVV10": 0.03}}], "rate_constants": {"about": "log₁₀ of rates in s⁻¹ over one saddle at one site, by harmonic transition-state theory. Each takes its method's energies, and r²SCAN+rVV10's quantum vibrations of the atoms that the zero-point terms cover, with those under 50 cm⁻¹ raised to that. The spread is that of the methods with dispersion. It isn't the whole error, since tunnelling, other paths, anharmonic motion and the other atoms' entropy are left out. None is given where a barrier is too low for the theory, or from a molecule that the method binds by under 3kT. They haven't been checked against measurements, and aren't rates of growth or etching.", "tables": [{"of": "From the gas over the saddle. It's for a free site and an ideal gas at 1 Torr, and holds while adsorbed molecules mostly desorb again. None is given where they would mostly fill the site.", "rates": [{"celsius": 400, "log10_per_second": {"r²SCAN+rVV10": 2.4, "HSE06-D3(BJ)": 3.7, "rev-vdW-DF2": 2.2, "RPBE": -2.5}, "spread_in_decades": 1.5}, {"celsius": 600, "log10_per_second": {"r²SCAN+rVV10": 2.1, "HSE06-D3(BJ)": 3.2, "rev-vdW-DF2": 2.0, "RPBE": -1.6}, "spread_in_decades": 1.2}, {"celsius": 800, "log10_per_second": {"r²SCAN+rVV10": 2.0, "HSE06-D3(BJ)": 2.9, "rev-vdW-DF2": 1.9, "RPBE": -1.0}, "spread_in_decades": 1.0}, {"celsius": 1000, "log10_per_second": {"r²SCAN+rVV10": 2.0, "HSE06-D3(BJ)": 2.7, "rev-vdW-DF2": 1.9, "RPBE": -0.6}, "spread_in_decades": 0.8}]}, {"of": "From the path's start over the saddle. The molecule can desorb instead, so this doesn't rank gases by how readily they react.", "rates": [{"celsius": 400, "log10_per_second": {"r²SCAN+rVV10": 10.8, "HSE06-D3(BJ)": 11.1, "rev-vdW-DF2": 10.6, "RPBE": null}, "spread_in_decades": 0.5}, {"celsius": 600, "log10_per_second": {"r²SCAN+rVV10": 11.0, "HSE06-D3(BJ)": 11.2, "rev-vdW-DF2": 10.9, "RPBE": null}, "spread_in_decades": 0.3}, {"celsius": 800, "log10_per_second": {"r²SCAN+rVV10": 11.2, "HSE06-D3(BJ)": 11.3, "rev-vdW-DF2": 11.1, "RPBE": null}, "spread_in_decades": 0.2}, {"celsius": 1000, "log10_per_second": {"r²SCAN+rVV10": 11.3, "HSE06-D3(BJ)": 11.4, "rev-vdW-DF2": 11.2, "RPBE": null}, "spread_in_decades": 0.2}]}, {"of": "Backwards from the path's end over the saddle.", "rates": [{"celsius": 400, "log10_per_second": {"r²SCAN+rVV10": -3.8, "HSE06-D3(BJ)": -4.0, "rev-vdW-DF2": -2.9, "RPBE": -1.8}, "spread_in_decades": 1.1}, {"celsius": 600, "log10_per_second": {"r²SCAN+rVV10": -0.1, "HSE06-D3(BJ)": -0.2, "rev-vdW-DF2": 0.6, "RPBE": 1.4}, "spread_in_decades": 0.8}, {"celsius": 800, "log10_per_second": {"r²SCAN+rVV10": 2.3, "HSE06-D3(BJ)": 2.1, "rev-vdW-DF2": 2.8, "RPBE": 3.5}, "spread_in_decades": 0.7}, {"celsius": 1000, "log10_per_second": {"r²SCAN+rVV10": 3.9, "HSE06-D3(BJ)": 3.8, "rev-vdW-DF2": 4.4, "RPBE": 4.9}, "spread_in_decades": 0.6}]}]}, "notes": ["A separate search over sites and conformers found no product of this equation alone that lies more than 0.05 eV below this path's.", "HSE06-D3(BJ)'s values are less sure, since the program warned of the surface before the step, the path's start, the saddle and the path's end (dispersion reference change)."], "states": {"about": "All of these are r²SCAN+rVV10's, unless a key names another method. An atom's number is its place in the cell, and a bonded neighbour is any atom within about 1.3 times the sum of the covalent radii, which at a saddle can be a mere contact. Energies count from the surface before the step, with any arriving gas far away. An imaginary wavenumber is from DFT's curvature along a direction that the optimiser's model gave, so its size is a lower limit. Stiff vibrations are the harmonic ones above 1300 cm⁻¹, of the atoms around the reacting bonds alone. Bader's charges are left out where their basins were doubtful, and on a slab with covalent bonds between like atoms, where their signs can mislead. Löwdin's are on another scale, and are too positive by the electrons that their orbitals miss, as their mean shows. A slab's gap and edges are those of the whole thin slab at its k-points, surface states and underside included, so they aren't the material's own. Those points omit Γ, so they can overstate even the slab's gap, and serve only to compare states. Where a molecule has no bound empty level, its LUMO is a state of its box. The dipole is the whole cell's, and is positive where its positive end is on top.", "in_order": [{"state": "the surface before the step", "is": "a minimum", "bonded_neighbours_Å": {"Si11": "Si12 2.34, Si23 2.39, Si27 2.39", "Si12": "Si24 2.33, Si28 2.33, Si11 2.34"}, "loewdin_charges_e": {"Si11": -0.12, "Si12": 0.24, "mean of all atoms": 0.04}, "gap_eV": {"r²SCAN+rVV10": 0.58, "HSE06-D3(BJ)": 0.96}, "band_edges_from_the_vacuum_eV": {"r²SCAN+rVV10": {"highest_filled": -5.34, "lowest_empty": -4.76}, "HSE06-D3(BJ)": {"highest_filled": -5.51, "lowest_empty": -4.55}}, "dipole_e_Å": -0.33}, {"state": "the arriving gas", "is": "a molecule of SiHCl₃", "lengths_Å": {"Si145–Cl146": 2.03}, "stiff_vibrations_per_cm": [2303], "bonded_neighbours_Å": {"Si145": "H149 1.47, Cl148 2.03, Cl146 2.03, Cl147 2.03", "Cl146": "Si145 2.03"}, "loewdin_charges_e": {"Si145": 1.09, "Cl146": -0.22, "mean of all atoms": 0.07}, "homo_lumo_gap_eV": {"r²SCAN+rVV10": 7.45, "HSE06-D3(BJ)": 8.21}}, {"state": "the path's start", "is": "a minimum", "energy_eV": -0.4, "lengths_Å": {"Si145–Si11": 3.83, "Cl146–Si12": 2.7, "Si145–Cl146": 2.08}, "stiff_vibrations_per_cm": [2322], "bonded_neighbours_Å": {"Si11": "Si12 2.38, Si23 2.39, Si27 2.39", "Si12": "Si28 2.34, Si24 2.34, Si11 2.38, Cl146 2.70", "Si145": "H149 1.46, Cl148 2.02, Cl147 2.02, Cl146 2.08", "Cl146": "Si145 2.08, Si12 2.70"}, "loewdin_charges_e": {"Si11": -0.19, "Si12": 0.25, "Si145": 1.07, "Cl146": -0.13, "mean of all atoms": 0.04}, "gap_eV": {"r²SCAN+rVV10": 0.61, "HSE06-D3(BJ)": 0.99}, "dipole_e_Å": -0.01}, {"state": "the saddle", "is": "a saddle", "energy_eV": -0.26, "lengths_Å": {"Si145–Si11": 3.04, "Cl146–Si12": 2.39, "Si145–Cl146": 2.16}, "angles_deg": {"Cl146–Si145–Si11": 81, "Si145–Cl146–Si12": 104}, "imaginary_wavenumber_per_cm": 88, "stiff_vibrations_per_cm": [2301], "bonded_neighbours_Å": {"Si11": "Si27 2.37, Si12 2.37, Si23 2.38", "Si12": "Si28 2.35, Si24 2.35, Si11 2.37, Cl146 2.39", "Si145": "H149 1.46, Cl148 2.03, Cl147 2.06, Cl146 2.16", "Cl146": "Si145 2.16, Si12 2.39"}, "loewdin_charges_e": {"Si11": -0.18, "Si12": 0.27, "Si145": 0.99, "Cl146": -0.06, "mean of all atoms": 0.04}, "gap_eV": {"r²SCAN+rVV10": 0.63, "HSE06-D3(BJ)": 1.01}, "dipole_e_Å": -0.23}, {"state": "the path's end", "is": "a minimum", "energy_eV": -2.44, "lengths_Å": {"Si145–Si11": 2.33, "Cl146–Si12": 2.08, "Si145–Cl146": 4.02}, "stiff_vibrations_per_cm": [2241], "bonded_neighbours_Å": {"Si11": "Si145 2.33, Si23 2.35, Si27 2.35, Si12 2.41", "Si12": "Cl146 2.08, Si28 2.36, Si24 2.36, Si11 2.41", "Si145": "H149 1.48, Cl147 2.06, Cl148 2.07, Si11 2.33", "Cl146": "Si12 2.08"}, "loewdin_charges_e": {"Si11": -0.01, "Si12": 0.38, "Si145": 0.81, "Cl146": -0.23, "mean of all atoms": 0.04}, "gap_eV": {"r²SCAN+rVV10": 0.65, "HSE06-D3(BJ)": 1.03}, "dipole_e_Å": -0.4}]}, "structures": {"about": "Positions in Å of the reacting groups and the atoms that hold them, with the vacuum along +z. The slab is periodic in its plane, so two bonded atoms may be printed a cell apart. The minima and saddles are r²SCAN+rVV10's.", "the path's start": "Si11 8.30 7.68 15.29; Si12 10.59 7.69 14.63; Si23 7.80 5.88 13.80; Si24 11.41 5.67 13.78; Si27 7.80 9.49 13.81; Si28 11.42 9.71 13.78; Si145 10.43 7.58 18.47; Cl146 11.90 7.67 17.00; Cl147 11.39 7.16 20.20; Cl148 9.53 9.38 18.58; H149 9.49 6.51 18.11", "the saddle": "Si11 8.35 7.69 15.18; Si12 10.67 7.69 14.69; Si23 7.79 5.85 13.79; Si24 11.42 5.66 13.78; Si27 7.79 9.52 13.79; Si28 11.42 9.72 13.78; Si145 9.37 7.74 18.04; Cl146 11.27 7.68 17.01; Cl147 10.18 7.61 19.93; Cl148 8.52 9.59 18.03; H149 8.58 6.51 17.93", "the path's end": "Si11 8.47 7.69 14.95; Si12 10.88 7.70 14.94; Si23 7.78 5.79 13.75; Si24 11.42 5.70 13.79; Si27 7.80 9.59 13.73; Si28 11.42 9.68 13.79; Si145 7.55 7.88 17.07; Cl146 11.56 7.70 16.90; Cl147 7.86 9.81 17.74; Cl148 5.51 7.56 16.93; H149 8.05 6.97 18.11"}, "notes_on_the_results": {"doubts": ["One of the potential's lowest adsorbed complexes reacted as DFT relaxed it, by this step or another, so there may be a way with no barrier, or a deeper well before the saddle."]}, "run_times": ["relaxations with the learned potential PET-MAD and D3(BJ) (144 atoms): 34 s on 8 vCPUs (AMD EPYC).", "r²SCAN+rVV10 relaxation in our DFT code, with the learned potential PET-MAD choosing the steps, 11 runs (144 to 149 atoms): 44 to 694 s each on 16 vCPUs (AMD EPYC, Intel Xeon).", "r²SCAN+rVV10 single point in our DFT code, with a search for lower electronic states, 14 runs (144 to 149 atoms): 110 to 2,595 s each on 16 vCPUs (AMD EPYC, Intel Xeon, Intel Xeon 6975P-C).", "search for the step's paths with the learned potential PET-MAD and D3(BJ) (149 atoms): 3,529 s on 16 vCPUs (AMD EPYC).", "r²SCAN+rVV10 relaxation of a molecule in our DFT code, with the learned potential PET-MAD choosing the steps (5 atoms): 15 s on 8 vCPUs (AMD EPYC).", "r²SCAN+rVV10 single point of a molecule in our DFT code, with a search for lower electronic states (5 atoms): 18 s on 8 vCPUs (AMD EPYC).", "r²SCAN+rVV10 search for saddles and their ends in our DFT code, with the learned potential PET-MAD choosing the steps (149 atoms): 1,117 s on 16 vCPUs (AMD EPYC).", "rev-vdW-DF2 single point of a molecule in our DFT code, with a search for lower electronic states (5 atoms): 12 s on 8 vCPUs (AMD EPYC).", "RPBE single point of a molecule in our DFT code, with a search for lower electronic states (5 atoms): 7 s on 8 vCPUs (AMD EPYC).", "HSE06-D3(BJ) single point of a molecule in our DFT code, with a search for lower electronic states (5 atoms): 16 s on 8 vCPUs (AMD EPYC).", "rev-vdW-DF2 single point in our DFT code, with a search for lower electronic states (144 atoms): 59 s on 16 vCPUs (AMD EPYC).", "RPBE single point in our DFT code, with a search for lower electronic states (144 atoms): 51 s on 16 vCPUs (AMD EPYC).", "HSE06-D3(BJ) single point in our DFT code, with a search for lower electronic states (144 atoms): 22 s on one H200.", "rev-vdW-DF2 single points on 3 structures in our DFT code, with a search for lower electronic states (149 atoms): 219 s on 16 vCPUs (AMD EPYC).", "RPBE single points on 3 structures in our DFT code, with a search for lower electronic states (149 atoms): 148 s on 16 vCPUs (AMD EPYC).", "HSE06-D3(BJ) single points on 3 structures in our DFT code, with a search for lower electronic states (149 atoms): 68 s on one H200.", "r²SCAN+rVV10 force constants by finite differences in our DFT code, 4 runs (144 to 149 atoms): 368 to 859 s each on 16 vCPUs (AMD EPYC).", "r²SCAN+rVV10 force constants by finite differences in our DFT code (5 atoms): 65 s on 8 vCPUs (AMD EPYC).", "search for the lowest product with the learned potential PET-MAD and D3(BJ) (149 atoms): 363 s on 16 vCPUs (Intel Xeon)."]}